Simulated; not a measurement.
{"formula": "TiPt2Cu", "space_group": "I4/mmm", "property": "Bader charges", "method": {"name": "r²SCAN, with Bader's analysis of the density", "program": "our DFT code", "known_error": "In our tests on over 100 crystals, our DFT code's and VASP's mean charges of an element differed by 0.01 e in the median, and by about 0.3 e at most, in perchlorates, where our DFT code's match a calculation with all the electrons."}, "notes": ["A Bader charge is not an oxidation state: in a salt it's usually smaller, and in an alloy it also counts how the atoms share the space.", "Our own script averages the atoms' charges, and gives any maximum of the density on a bond between two like atoms of a non-metal or metalloid to those atoms.", "Electrons between the atoms, as in an electride, count as an atom's unless the density has a maximum there.", "The values leave out spin–orbit coupling."], "caution": "The crystal's structure or ground state is in some doubt; see the notes after the results.", "structure": {"cell": {"a": 3.921, "c": 7.404}, "sites": [["Ti", "2a", 0, 0, 0], ["Pt", "4d", 0, 0.5, 0.25], ["Cu", "2b", 0, 0, 0.5]], "relaxed_in": "r²SCAN", "starting_structure": "a calculated one from the Alexandria database"}, "values": {"mean_charges_e": {"Ti": 1.64, "Pt": -0.89, "Cu": 0.14}, "mean_basin_volumes_Å3": {"Ti": 8.8, "Pt": 18.5, "Cu": 11.1}}, "ground_state": {"method": "r²SCAN", "program": "our DFT code", "energy_above_hull_meV_per_atom": 0, "magnetic_order": "none"}, "notes_on_the_results": {"notes": ["The remaining notes are on the crystal's structure and ground state.", "Learned potentials relaxed some other structures of this formula and put them higher, and DFT didn't calculate them, so one may still be lower."]}, "run_times": {"this_property": ["Our DFT code, r²SCAN single point with Bader charges (4 atoms, 3,888 k-points): 21 s on 4 vCPUs (AMD EPYC)."]}}